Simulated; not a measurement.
{"formula": "Cs4UBr7", "space_group": "C2/m", "property": "refractive index and optical absorption", "method": {"name": "r²SCAN+U by independent particles, moved to HSE06's gap, without excitons, local fields, phonons or spin–orbit coupling", "program": "dft", "known_error": "We have no test on magnets, and in our tests on 54 other crystals with direct gaps over 1.2 eV, it missed the refractive index measured below the gap by 3% on average."}, "notes": ["In a magnet one shift for all transitions is crude, and those within an ion's own shell, which colour many such crystals, are missing. With uranium, spin–orbit coupling could lower the edge by anything from almost nothing to about 1.2 eV, and no value from this spectrum is corrected for that. If p, d or f levels of uranium form a band edge, spin–orbit coupling mixes them, which can brighten a weak or forbidden transition, though not one that parity forbids. r²SCAN+U misplaces the f levels of uranium, so the transitions from or to them are unreliable.", "Spin–orbit coupling, which is left out, splits a partly filled f shell, and may change the gap and this spectrum markedly.", "The onsets share the error of HSE06's gap. We have no test on such magnets, and in our tests on four magnetic dioxides of actinides HSE06 missed the measured gap by 0.3 eV on average.", "Coordinates of k are in the reciprocal axes of the conventional cell.", "The remaining notes are on the crystal's structure and ground state.", "The ground state's moments on uranium are the spins alone, without the orbital moments that spin–orbit coupling brings. The real moments on uranium, and their order, may be quite different, or they may vanish.", "In our tests on UO₂, CeO₂ and CeF₃, the gap in r²SCAN+U was about 1 to 3 eV too narrow (against the measured gaps in Chen and Kaltsoyannis, J. Phys. Chem. C 126, 11426, 2022; Lukens et al., Chemical Science, 2023; and Itoh et al., Journal of Luminescence, 2009).", "With spin–orbit coupling a gap in r²SCAN+U is usually too narrow, so it needn't be nearer the real one than the gap without.", "r²SCAN+U can choose the wrong magnetic order, or give one to a crystal that really has none."], "caution": "The crystal's structure or ground state is in some doubt; see the notes after the results.", "values": {"refractive_index_at_long_wavelengths": 1.68, "electronic_permittivity": 2.84, "refractive_index_at_589_nm": 1.73, "refractive_index_at_589_nm_by_polarisation": {"nearly perpendicular to the bc plane": 1.72, "at 8° from c": 1.73, "along b": 1.74}, "birefringence_at_long_wavelengths": 0.009, "birefringence_at_589_nm": 0.015, "abbe_number": 13, "onset_of_direct_absorption_at_1_per_μm_eV": 2.81, "onset_above_band_gap_eV": 0.0, "onset_of_direct_absorption_at_10_per_μm_eV": 5.6, "direct_absorption_at_589_nm_per_μm": 0, "efficiency_of_an_ideal_solar_cell_0.5_μm_thick_by_direct_absorption_percent": 6.1}, "structure": {"cell": {"a": 18.198, "b": 5.939, "c": 12.343, "beta": 124.19}, "sites": [["Cs", "4i", 0.2681, 0, 0.6559], ["Cs", "4i", 0.4249, 0, 0.237], ["U", "2a", 0, 0, 0], ["Br", "2b", 0, 0.5, 0], ["Br", "4i", 0.078, 0, 0.2774], ["Br", "4i", 0.1714, 0, 0.036], ["Br", "4i", 0.3613, 0, 0.4591]], "relaxed_in": "r²SCAN+U (U = 1 eV on uranium)", "starting_structure": "a calculated one from the Alexandria database"}, "ground_state": {"method": "r²SCAN+U", "program": "dft", "energy_above_hull_meV_per_atom": 51, "magnetic_order": "ferromagnetic", "kind_of_order_is_decided_in_this_method": false}, "notes_on_the_results": {"notes": ["Every transition is moved up by 0.61 eV, which makes the least direct gap 2.81 eV, as in HSE06. That is also its band gap.", "The transition across r²SCAN+U's least direct gap, at the zone-boundary point k = (0, 0, 0.5), is weak: its Kane energy 2|p|²/m is 0.41 eV, as a mean over polarisations. That is summed over the 3 transitions within about 0.03 eV of the lowest. The first transition at that point whose mean Kane energy is 1 eV or more lies 2.76 eV higher.", "The polarisations' onsets lie close together: their spread, from where one reaches 1 per μm to where all do, is 0.02 eV.", "Up to 10 eV, the mean ε₂, smoothed by 0.1 eV, has peaks of 0.59 at 2.9 eV, 0.36 at 3.7 eV and 3.6 at 8.5 eV.", "Sunlight (AM1.5G) offers 3.0 mA/cm² above the band gap of 2.81 eV, of which a film 500 nm thick on a mirror, with no reflection at its front, absorbs 2.6. With only the radiative loss of a perfect absorber with that gap, a film's efficiency would be 6.1%.", "The remaining notes are on the crystal's structure and ground state.", "The magnetic order is undecided, since the lowest states are too close to rank with confidence."]}, "run_times": {"this_property": ["HSE06 single point with band energies, 2 runs (12 atoms, 24 k-points, bands at 4 k-points, spin-polarised): 9.8 to 15 min each on 32 vCPUs (Intel Xeon).", "PBEsol+U single point, 3 runs (12 atoms, 9 k-points, spin-polarised): 13 to 66 s each on 4 vCPUs (Intel Xeon), summing to 2.2 min.", "PBEsol+U search for the lowest filling of the orbitals (12 atoms, 9 k-points, spin-polarised, light settings): 2.0 min on 4 vCPUs (Intel Xeon).", "r²SCAN+U single point with independent-particle optics, 2 runs (12 atoms, 80 k-points, spin-polarised): 58 s (1 k-point for the optics, 41 empty bands) and 13 min (103 empty bands, k·p interpolation between the k-points) on 16 vCPUs (Intel Xeon).", "Together these used 17 vCPU-hours."]}}